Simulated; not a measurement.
{"formula": "Ta2AuZn", "space_group": "P4mm", "property": "relaxed structure and formation energy", "method": {"name": "r²SCAN", "program": "our DFT code", "known_error": "On alloys and other crystals with few anions or none in our tests, it missed measured formation enthalpies by 0.05 eV per atom and volumes by 1.5% on average. Its competing phases and elements may have used any of our builds. Put on one zero, their energies agreed within 0.13 meV per atom in nine of ten, but about one magnetic run in fifty ended in another state."}, "notes": ["A learned potential took the relaxation's first steps, and DFT finished it. No distortion of lower symmetry was looked for, except any that an order of spins or orbitals brings, so the crystal may be unstable against one.", "The values with spin–orbit coupling rest on a further run, with no atom moved. All the others leave it out. In our tests on six compounds, our DFT code and VASP differed by 0.01 eV per atom on average in the coupling's effect on the formation energy.", "The hull is built from a list of measured and predicted phases of these elements, in the same method. Most of those were relaxed by a learned potential and then loosely by DFT, which in a few left the potential's cell as it was.", "In our tests the cohesive energies of 22 transition metals missed by 0.4 eV per atom on average, and a compound carries its elements' errors in proportion.", "The states at the Fermi level are averaged over about 0.1 eV.", "A label such as Ta1 counts that element's sites, in the structure's order.", "The formation energy is relative to bcc Ta, fcc Au and hcp Zn.", "Our list of phases has no other structure of this formula, so none was compared."], "structure": {"cell": {"a": 2.828, "c": 8.364}, "sites": [["Ta", "1a", 0, 0, 0], ["Ta", "1b", 0.5, 0.5, 0.2736], ["Au", "1a", 0, 0, 0.5279], ["Zn", "1b", 0.5, 0.5, 0.7581]], "relaxed_in": "r²SCAN", "before_relaxation": {"source": "a calculated one from the Alexandria database", "space_group": "P4mm", "cell": {"a": 2.871, "c": 8.313}, "sites": [["Ta", "1a", 0, 0, 0], ["Ta", "1b", 0.5, 0.5, 0.2754], ["Au", "1a", 0, 0, 0.5282], ["Zn", "1b", 0.5, 0.5, 0.7586]]}}, "values": {"formation_energy_eV_per_atom": -0.086, "energy_above_hull_meV_per_atom": 83, "cohesive_energy_eV_per_atom": 5.29, "band_gap_eV": 0.0, "states_at_fermi_level_per_eV_per_atom": 0.59, "unenhanced_sommerfeld_coefficient_mJ_per_K2_per_mol_of_atoms": 1.38, "density_g_per_cm3": 15.5, "volume_Å3_per_atom": 16.72, "magnetic_order": "none", "formation_energy_with_spin_orbit_eV_per_atom": -0.099, "band_gap_with_spin_orbit_eV": 0.0, "states_at_fermi_level_with_spin_orbit_per_eV_per_atom": 0.59, "dimensions_of_bonding": 3, "is_polar": true, "nearest_neighbours_Å": {"Au–Zn": 2.78, "Ta–Ta": 2.83}, "neighbours": {"Ta1": "8 Ta (4 at 2.83 and 4 at 3.04 Å) and 4 Zn at 2.84 Å [cuboctahedron]", "Ta2": "8 Ta (4 at 2.83 and 4 at 3.04 Å) and 4 Au at 2.92 Å [cuboctahedron]", "Au": "4 Zn at 2.78 Å, 4 Au at 2.83 Å and 4 Ta at 2.92 Å [cuboctahedron]", "Zn": "4 Au at 2.78 Å, 4 Zn at 2.83 Å and 4 Ta at 2.84 Å [cuboctahedron]"}, "lowest_mixture_of_other_formulas": [{"formula": "Ta3Au2", "space_group": "I4/mmm", "share_of_atoms": 0.53, "formation_energy_eV_per_atom": -0.172, "structure_is_by_analogy": true}, {"formula": "Ta6Zn7", "space_group": "R-3m", "share_of_atoms": 0.394, "formation_energy_eV_per_atom": -0.154, "structure_is_from": "the Materials Project"}, {"formula": "AuZn", "space_group": "P2_13", "share_of_atoms": 0.076, "formation_energy_eV_per_atom": -0.232, "structure_is_by_analogy": true}], "energy_above_that_mixture_meV_per_atom": 83}, "notes_on_the_results": {"notes": ["The AuZn in the mixture lies 10 meV per atom below a measured form, which is in space group Pm-3m (COD 1510322).", "No lower state came from starting with parallel or opposed spins."]}, "run_times": {"relaxation_and_ground_state": ["The learned potential PET-MAD, first guess at the structure, which DFT may not use (4 atoms): 9 s on 4 vCPUs (AMD EPYC).", "Our DFT code, r²SCAN single point, 12 runs: from 6 s (4 atoms, 648 k-points, light settings) to 26 s (8 atoms, 324 k-points, spin-polarised, light settings) on 4 vCPUs (Intel Xeon), summing to 2.7 min.", "Our DFT code, r²SCAN single point (8 atoms, 300 k-points, spin-polarised, light settings): 17 s on 16 vCPUs (Intel Xeon).", "Our DFT code, r²SCAN relaxation (4 atoms, 588 k-points, 5 steps): 17 s on 4 vCPUs (Intel Xeon).", "Our DFT code, r²SCAN relaxation (4 atoms, 3,240 k-points, 6 steps): 16 s on 16 vCPUs (Intel Xeon).", "Our DFT code, r²SCAN single point with band energies (4 atoms, 726 k-points, bands at 313 k-points): 17 s on 4 vCPUs (Intel Xeon).", "Our DFT code, r²SCAN single point with density of states (4 atoms, 2,000 k-points): 40 s on 4 vCPUs (Intel Xeon).", "Our DFT code, r²SCAN+SOC single point with density of states (4 atoms, 2,000 k-points): 21 s on 16 vCPUs (Intel Xeon).", "Together these used 31 vCPU-minutes."]}}